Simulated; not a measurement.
{"formula": "SrC2", "space_group": "C2/c", "property": "vacancy", "of": {"defect": "C vacancy", "charge": 0}, "method": {"name": "r²SCAN supercell, relaxed in a fixed cell", "program": "dft", "known_error": "In 25 pure metals the vacancy's energy was 0.3 eV from the measured one on average and up to 1.1 eV off, and five vacancies other than O's in compounds with a gap were 0.2 to 1.1 eV too low; no alloy or metallic compound was checked, and of magnetic compounds only two oxides, whose O vacancies were 0.3 and 0.9 eV too high."}, "notes": ["It is in a supercell of 72 atoms that repeats every 11.5 Å.", "In the compound the chemical potential of C is at most its element's, and wherever it is lower, the vacancy costs less by as much.", "Only the neutral defect was calculated, though in a crystal with a gap a charged one may cost less.", "The remaining notes are on the crystal's structure and ground state.", "The gap in r²SCAN is typically 20 to 30% too narrow, by our tests."], "structure": {"cell": {"a": 7.04, "b": 4.457, "c": 7.718, "beta": 107.35}, "sites": [["Sr", "4e", 0, 0.1796, 0.25], ["C", "8f", 0.2221, 0.3543, 0.9439]], "relaxed_in": "r²SCAN", "starting_structure": "a calculated one from the Materials Project"}, "values": {"formation_energy_with_its_atom_put_in_its_element_eV": 3.1, "the_same_with_no_atom_moved_eV": 3.43, "element_as": "graphite (space group P6_3/mmc)", "change_of_net_moment_muB": 2.0}, "ground_state": {"method": "r²SCAN", "program": "dft", "energy_above_hull_meV_per_atom": 7, "magnetic_order": "none"}, "notes_on_the_results": {"notes": ["Relaxing moves the nearest atom, C, by 0.62 Å inwards. The only distance that shortens by 0.4 Å or more, to under 3.6 Å, is C–Sr, from 3.96 to 3.23 Å.", "The crystal's gap in r²SCAN is 2.53 eV, and the vacancy leaves 2.0 electrons in it, about 0.5 eV above the valence band, and 1.0 electrons in it, about 1.3 eV above the valence band, and 1.0 electrons in it, about 1.9 eV above the valence band.", "A learned potential (PET-OMat) gave DFT its first guess, and found no other low minimum by pushing the atoms around this vacancy. From the undistorted crystal, DFT reached the same energy."]}, "run_times": {"this_property": ["The learned potential PET-OMat, relaxations of a supercell with a vacancy (71 atoms, 1 defect position): 2.6 min on 16 vCPUs (AMD EPYC).", "r²SCAN relaxation in a fixed cell, 5 runs (4 k-points): from 18 s (72 atoms, 4 steps) to 42 s (71 atoms, spin-polarised, 4 steps) on 16 vCPUs (AMD EPYC), summing to 2.3 min.", "r²SCAN single point, 4 runs (71 atoms, spin-polarised): from 26 s (4 k-points) to 82 s (16 k-points) on 16 vCPUs (AMD EPYC), summing to 3.0 min.", "r²SCAN single point, 2 runs (6 atoms): 5 s (48 k-points) and 8 s (192 k-points) on 4 vCPUs (AMD EPYC).", "Together these used 2.1 vCPU-hours.", "Its runs, timed or not, include those on the perfect crystal, but not any shared ones behind its element's energy."]}}